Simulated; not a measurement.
{"formula": "MgScRhO4", "space_group": "Imma", "property": "surface energy and band edges", "of": {"face": "(0 0 1)", "terminations": ["Mg, with Sc2O4 at 0.98 Å beneath it as cut", "Rh2O4, with Mg at 1.12 Å beneath it as cut"]}, "method": {"name": "r²SCAN on a slab", "program": "dft"}, "notes": ["The cut breaks 5.3 Mg–O (2.02 Å), 5.3 Rh–O (2.07 Å) and 5.3 Sc–O (2.13 Å) bonds per nm², for the two new faces together.", "The slab's two sides differ, so its energy and stress are their means, and any pair of numbers is in the order of the terminations.", "The slab is bare and stoichiometric. A learned potential (PET-OMat) chose its cut.", "The remaining notes are on the crystal's structure and ground state.", "In our tests on compounds of Rh, Ir, Pd, Pt or Au with oxygen or a halogen, the gap in r²SCAN was typically 30 to 50% narrower than HSE06's, which may itself be too wide."], "caution": "Some of these results are doubtful; see the notes after them.", "structure": {"cell": {"a": 6.171, "b": 6.168, "c": 8.376}, "sites": [["Mg", "4e", 0, 0.25, 0.6334], ["Sc", "4c", 0.25, 0.25, 0.25], ["Rh", "4a", 0, 0, 0], ["O", "8h", 0, 0.0215, 0.2471], ["O", "8i", 0.2249, 0.25, 0.9969]], "relaxed_in": "r²SCAN", "starting_structure": "a calculated one from the Alexandria database", "slab": {"atoms": 70, "thickness_A": 20.9, "surface_cell": {"a": 6.17, "b": 6.17, "gamma": 90.0}}}, "values": {"mean_surface_energy_J_per_m2": null, "ionisation_energy_eV": null, "electron_affinity_eV": null}, "ground_state": {"method": "r²SCAN", "program": "dft", "energy_above_hull_meV_per_atom": 9, "magnetic_order": "none"}, "notes_on_the_results": {"notes": ["As cut, the slab has an electric field inside, from a polar cut or from charge that passes between its sides, and it wasn't relaxed. Another termination of this face needn't have one. Such a field tilts a slab's levels, and makes its energy depend on its thickness. So its figures are unreliable, and none is given as a value."], "on_the_method": {"known_error": "None applies, since it gives no value."}}, "run_times": {"this_property": ["The learned potential PET-OMat, first guess at the structure, which DFT may not use (14 atoms): 7 s on 4 vCPUs (AMD EPYC).", "The learned potential PET-OMat, screening and relaxations of candidate slabs, 3 runs (at most 128 atoms): from 2.1 min (1 face) to 8.9 min (12 faces) on 16 vCPUs (AMD EPYC), summing to 14 min.", "r²SCAN single point, 21 runs: from 10 s (28 atoms, 128 k-points) to 6.7 min (140 atoms, 45 k-points, cell with vacuum) on 16 vCPUs, summing to 26 min.", "r²SCAN single point, 3 runs: from 5 s (14 atoms, 96 k-points) to 12 s (28 atoms, 48 k-points) on 4 vCPUs (AMD EPYC), summing to 24 s.", "r²SCAN relaxation in a fixed cell, 6 runs (cell with vacuum): from 32 s (84 atoms, 4 k-points, 5 steps) to 2.2 min (140 atoms, 12 k-points, 5 steps) on 16 vCPUs, summing to 7.9 min.", "r²SCAN single point with band energies, 3 runs (140 atoms, cell with vacuum): from 2.4 min (15 k-points, bands at 14 k-points) to 3.6 min (16 k-points, bands at 16 k-points) on 16 vCPUs (AMD EPYC), summing to 9.0 min.", "r²SCAN single point with band energies, 2 runs (14 atoms, bands at 1 k-point): 3 s (48 k-points) and 4 s (108 k-points) on 4 vCPUs (AMD EPYC).", "HSE06 single point with band energies (14 atoms, 108 k-points, bands at 1 k-point): 17 s on 16 vCPUs (AMD EPYC).", "HSE06 single point, 3 runs (84 atoms, cell with vacuum): from 96 s (4 k-points) to 4.5 min (6 k-points) on 16 vCPUs (AMD EPYC), summing to 8.8 min.", "Together these used 18 vCPU-hours.", "These runs were for 5 cuts of its faces together."]}}